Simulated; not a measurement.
{"formula": "MgSiO3", "space_group": "Pbcn", "property": "band gap", "method": {"name": "HSE06, without phonons or spin–orbit coupling, but for the values that name the coupling", "program": "dft"}, "notes": ["The remaining notes are on the crystal's structure and ground state.", "A real form can lie above another if it is made at high pressure or temperature. DFT can also misrank two forms, as r²SCAN puts rutile above anatase, and hcp Co above bcc."], "structure": {"cell": {"a": 9.263, "b": 8.726, "c": 5.317}, "sites": [["Mg", "4c", 0, 0.0962, 0.25], ["Mg", "4c", 0, 0.7371, 0.25], ["Si", "8d", 0.2078, 0.4088, 0.0663], ["O", "8d", 0.1181, 0.0939, 0.5783], ["O", "8d", 0.1231, 0.2502, 0.0696], ["O", "8d", 0.1504, 0.4753, 0.7901]], "relaxed_in": "r²SCAN", "starting_structure": "a measured one from the Crystallography Open Database"}, "values": {"band_gap_eV": 6.63, "gap_type": "direct", "valence_top_at": "Γ", "conduction_bottom_at": "Γ", "least_direct_gap_eV": 6.63, "band_gap_with_spin_orbit_eV": 6.63}, "measured": ["Measured on MgSiO3 (enstatite, Pbca): band gap 8.8 eV (300 K, normal-incidence specular reflectance)."], "ground_state": {"method": "r²SCAN", "program": "dft", "energy_above_hull_meV_per_atom": 6, "band_gap_eV": 5.55, "magnetic_order": "none"}, "notes_on_the_results": {"notes": ["Spin–orbit coupling doesn't change the gap in r²SCAN on this structure, and so is taken not to change HSE06's.", "The remaining notes are on the crystal's structure and ground state.", "The crystal lies 6 meV per atom above another structure of this formula, a measured one (COD 1548551) in space group P2_1/c."], "on_the_method": {"known_error": "In our tests on 19 crystals other than halides to which it gave over 6 eV, HSE06 missed the measured gap, mostly an edge of absorption, by 0.65 eV on average, and was usually too narrow."}}, "run_times": {"this_property": ["HSE06 single point (40 atoms, 18 k-points): 1.8 min on 16 vCPUs (AMD EPYC).", "r²SCAN+SOC single point with band energies (40 atoms, 24 k-points, with a search for the band edges): 22 min on 16 vCPUs (AMD EPYC).", "Together these used 6.3 vCPU-hours.", "Of these, the runs added for a study of the band edges with spin–orbit coupling used 5.8 vCPU-hours."]}}